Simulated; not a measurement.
{"formula": "InSnS2Br", "space_group": "P2_1/m", "property": "spin–orbit splittings at the band edges", "method": {"name": "r²SCAN with spin–orbit coupling", "program": "dft", "known_error": "In our tests on 11 semiconductors with no atom heavier than tellurium, r²SCAN's split-off energies were typically 5% under the measured ones (in Carrier and Wei, arXiv:cond-mat/0403409), while its gaps are usually too narrow, and its spin splittings have had only one test against measurement (Sakano et al., arXiv:1205.3005)."}, "notes": ["The bands, and so the gap, were made self-consistent with spin–orbit coupling, with no atom moved.", "The crystal has an inversion, which with time reversal keeps every level twofold, so no band's spins are split.", "Coordinates of k are in the reciprocal axes of the conventional cell.", "The remaining notes are on the crystal's structure and ground state.", "The gap in r²SCAN+rVV10 is typically 20 to 30% too narrow, by our tests."], "structure": {"cell": {"a": 6.381, "b": 5.474, "c": 7.972, "beta": 83.79}, "sites": [["In", "2e", 0.1035, 0.25, 0.1361], ["Sn", "2e", 0.2331, 0.25, 0.591], ["S", "2e", 0.9007, 0.25, 0.4189], ["S", "2e", 0.9511, 0.25, 0.8644], ["Br", "2e", 0.4913, 0.25, 0.1771]], "relaxed_in": "r²SCAN+rVV10", "starting_structure": "a calculated one from the Alexandria database"}, "values": {"r²SCAN_gap_without_the_coupling_eV": 1.5, "r²SCAN_gap_with_the_coupling_eV": 1.5, "valence_top_at": "near k = (0.12, 0, −0.33)", "conduction_bottom_at": "near k = (0.18, 0, −0.03)", "valence_spin_splitting_meV": 0, "valence_spin_splitting_coefficient_α_eV_Å": 0, "conduction_spin_splitting_meV": 0, "conduction_spin_splitting_coefficient_α_eV_Å": 0}, "ground_state": {"method": "r²SCAN+rVV10", "program": "dft", "energy_above_hull_meV_per_atom": 48, "magnetic_order": "none"}, "notes_on_the_results": {"notes": ["Without the coupling, neither edge is a threefold level that lies clear of the other bands, so no split-off energy is given."]}, "run_times": {"this_property": ["r²SCAN single point, 2 runs (10 atoms): 10 s (36 k-points) and 26 s (150 k-points) on 4 vCPUs (Intel Xeon).", "r²SCAN single point with band energies (10 atoms, 36 k-points, bands at 97 k-points): 10 s on 16 vCPUs (Intel Xeon).", "r²SCAN single point with band energies, 3 runs (10 atoms, 36 k-points): from 9 s (bands at 10 k-points) to 18 s (bands at 51 k-points) on 4 vCPUs (Intel Xeon), summing to 40 s.", "r²SCAN+SOC single point with band energies (10 atoms, 36 k-points, with a search for the band edges over many further k-points): 17 s on 16 vCPUs (Intel Xeon).", "Together these used 12 vCPU-minutes."]}}